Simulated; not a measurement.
{"formula": "NiSbTe3", "space_group": "C2/m", "property": "Bader charges", "method": {"name": "r²SCAN+rVV10, with Bader's analysis of the density", "program": "our DFT code", "known_error": "In our tests on over 100 crystals, our DFT code's and VASP's mean charges of an element differed by 0.01 e in the median, and by about 0.3 e at most, in perchlorates, where our DFT code's match a calculation with all the electrons."}, "notes": ["Sites are numbered by element in the order of the structure's list, and are given only where an element's atoms differ by 0.05 e or more.", "A Bader charge is not an oxidation state: in a salt it's usually smaller, and in an alloy it also counts how the atoms share the space.", "Our own script averages the atoms' charges, and gives any maximum of the density on a bond between two like atoms of a non-metal or metalloid to those atoms.", "Electrons between the atoms, as in an electride, count as an atom's unless the density has a maximum there.", "The values leave out spin–orbit coupling."], "values": {"mean_charges_e": {"Ni": 0.1, "Sb": 0.34, "Te": -0.15}, "charges_of_unlike_sites_e": {"Te1": 0.01, "Te2": -0.21, "Te3": -0.23}, "mean_basin_volumes_Å3": {"Ni": 12.6, "Sb": 28.5, "Te": 30.8}}, "structure": {"cell": {"a": 11.977, "b": 3.931, "c": 11.576, "beta": 101.46}, "sites": [["Ni", "4i", 0.2206, 0, 0.1372], ["Sb", "4i", 0.0148, 0, 0.6334], ["Te", "4i", 0.1559, 0, 0.9104], ["Te", "4i", 0.3093, 0, 0.3599], ["Te", "4i", 0.4108, 0, 0.8308]], "relaxed_in": "r²SCAN+rVV10", "starting_structure": "a calculated one from the Alexandria database"}, "ground_state": {"method": "r²SCAN+rVV10", "program": "our DFT code", "energy_above_hull_meV_per_atom": 100, "magnetic_order": "none"}, "run_times": {"this_property": ["Our DFT code, r²SCAN+rVV10 single point with Bader charges (10 atoms, 400 k-points): 25 s on 16 vCPUs (AMD EPYC)."]}}